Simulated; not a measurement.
{"formula": "MgZrNiZn", "space_group": "F-43m", "property": "plasma frequency and Fermi velocity", "method": {"name": "r²SCAN", "program": "The DFT code and BoltzTraP2 26.3.1", "known_error": "In our tests on 28 metals, its plasma frequencies missed the measured ones by 13% in the median and were mostly too high, most of all in the magnets Fe and FeSn, at 1.7 and 2.6 times the measured."}, "notes": ["BoltzTraP2 interpolated the bands from 120 irreducible k-points. The sums over the Fermi surface are at 300 K, without spin–orbit coupling. The plasma frequency is Drude's, unscreened. All electrons are taken to have one mean free path λ, which isn't calculated. Correlations that make electrons heavier are left out."], "values": {"plasma_frequency_eV": 3.33, "rms_fermi_velocity_1e5_m_per_s": 3.71, "resistivity_times_mean_free_path_1e-16_ohm_m2": 18.1}, "structure": {"cell": {"a": 6.355}, "sites": [["Mg", "4a", 0, 0, 0], ["Zr", "4b", 0.5, 0.5, 0.5], ["Ni", "4c", 0.25, 0.25, 0.25], ["Zn", "4d", 0.75, 0.75, 0.75]], "relaxed_in": "r²SCAN", "starting_structure": "a calculated one from the Open Quantum Materials Database"}, "ground_state": {"method": "r²SCAN", "program": "dft", "energy_above_hull_meV_per_atom": 47, "magnetic_order": "none"}, "notes_on_the_results": {"notes": ["On their own k-mesh, these sums have 0.49 states per eV and atom at the Fermi level."]}, "run_times": {"this_property": ["r²SCAN single point with band energies, 3 runs (4 atoms, 9×9×9 k-mesh): from 7 s (bands at 56 k-points) to 14 s (bands at 320 k-points) on 4 vCPUs (AMD EPYC), summing to 29 s.", "BoltzTraP2, band interpolation and Boltzmann transport, 2 runs (4 atoms, 3 bands): 6 s (56 irreducible k-points) and 6 s (120 irreducible k-points) on 4 vCPUs (AMD EPYC).", "Together these used 2.7 vCPU-minutes."]}}